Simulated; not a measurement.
{"series": "CH3C(CH2)N* → CH3CN* + CH2*, on the clean faces of conductors", "what_changes": "the face", "about": "These values are gathered from the members' own records, and the series may have further members that aren't given here. A pair of members is compared in the methods that have both. The methods disagree on it if two put it in opposite orders, each by more than any stated margin, and it's otherwise too close to tell if one is within that margin. Signs are counted likewise. A percentage is null where the mean size is within the margin. Agreement between methods doesn't show that they're right.", "quantities": [{"quantity": "the reaction's energy, in eV", "methods_and_checks": ["Plane-wave PAW DFT. rev-vdW-DF2 made the structures and vibrations, from starts that learned potentials proposed, and r²SCAN+rVV10, optB88-vdW and RPBE are single points on those structures. optB88-vdW is close kin to rev-vdW-DF2, so their agreement shows little, and RPBE has no dispersion, so it binds large fragments too weakly. A star marks what is adsorbed. Each fragment is alone in its cell on a clean face, where a film that grows is crowded and rough. Energies are electronic, with no zero-point energy unless they say so. Against 9 binding energies of H, O and small molecules on Ru, Rh and Ir, derived from measurements, the mean absolute error was 0.33 eV (29% of the mean size) in rev-vdW-DF2, 0.49 (43%) in r²SCAN+rVV10, 0.33 (29%) in optB88-vdW and 0.29 (25%) in RPBE. In rev-vdW-DF2, all of them were too strong. RPBE's error is mostly that of NH₃ and two alkanes, which it binds too weakly or not at all. In rev-vdW-DF2, 7 differences between them of over 0.2 eV (0.61 on average) were 25% off, and 100% had the right sign. So rev-vdW-DF2 missed our pass mark (0.2 eV and 25%, with differences under 50% off and 85% right in sign). Trends between faces are barely tested. No measured case had a halogen, a precursor or a large ligand, or was on Mo or a compound."], "members": [{"member": "CoSi₂(111)", "rev-vdW-DF2": 0.79, "r²SCAN+rVV10": 0.73, "optB88-vdW": 0.82, "RPBE": 0.84}, {"member": "Cu(111)", "rev-vdW-DF2": 1.09, "r²SCAN+rVV10": 1.14, "optB88-vdW": 1.06, "RPBE": 0.74}, {"member": "NiSi(111)", "rev-vdW-DF2": 0.09, "r²SCAN+rVV10": 0.0, "optB88-vdW": 0.11, "RPBE": 0.21}], "agreement": {"margin": 0.05, "all methods but RPBE": {"on_each_member's_sign": {"agree": 2, "disagree": 0, "too_close_to_tell": 1}, "on_each_pair's_order": {"agree": 3, "disagree": 0}}, "all methods": {"on_each_member's_sign": {"agree": 2, "disagree": 0, "too_close_to_tell": 1}, "on_each_pair's_order": {"agree": 2, "disagree": 1}}, "r²SCAN+rVV10 against rev-vdW-DF2": {"on_each_member's_sign": {"agree": 2, "disagree": 0, "too_close_to_tell": 1}, "on_each_pair's_order": {"agree": 3, "disagree": 0}, "mean_difference": -0.0333, "mean_absolute_difference_as_percent_of_the_mean_size": 10.2, "mean_absolute_difference_in_changes_between_members_as_percent_of_their_mean_size": 14.0}, "optB88-vdW against rev-vdW-DF2": {"on_each_member's_sign": {"agree": 3, "disagree": 0}, "on_each_pair's_order": {"agree": 3, "disagree": 0}, "mean_difference": 0.00667, "mean_absolute_difference_as_percent_of_the_mean_size": 4.1, "mean_absolute_difference_in_changes_between_members_as_percent_of_their_mean_size": 6.0}, "RPBE against rev-vdW-DF2": {"on_each_member's_sign": {"agree": 3, "disagree": 0}, "on_each_pair's_order": {"agree": 2, "disagree": 1}, "mean_difference": -0.06, "mean_absolute_difference_as_percent_of_the_mean_size": 26.4, "mean_absolute_difference_in_changes_between_members_as_percent_of_their_mean_size": 47.0}}}, {"quantity": "the barrier, as the rise from the reactants to the highest of them, the top and the products, in eV", "methods_and_checks": ["Plane-wave PAW DFT. rev-vdW-DF2 made the structures and vibrations, from starts that learned potentials proposed, and r²SCAN+rVV10, optB88-vdW and RPBE are single points on those structures. optB88-vdW is close kin to rev-vdW-DF2, so their agreement shows little, and RPBE has no dispersion, so it binds large fragments too weakly. A star marks what is adsorbed. Each fragment is alone in its cell on a clean face, where a film that grows is crowded and rough. Energies are electronic, with no zero-point energy unless they say so. Against 15 barriers of small molecules on Ru, Rh, Ir and NiAl, derived from measurements (three are those of functionals that match molecular beams, one of them RPBE), the mean absolute error was 0.41 eV (46% of the mean size) in rev-vdW-DF2, 0.50 (55%) in r²SCAN+rVV10, 0.35 (39%) in optB88-vdW and 0.16 (18%) in RPBE. On average rev-vdW-DF2 put the 7 from the gas 0.56 eV (77%) too low, the 5 splittings on the surface 0.29 eV (31%) too low and the 3 recombinations 0.28 eV (22%) too high. In rev-vdW-DF2, 29 differences between them of over 0.2 eV (0.87 on average) were 58% off, and 86% had the right sign. So rev-vdW-DF2 missed our pass mark (0.2 eV and 25%, with differences under 50% off and 85% right in sign). RPBE met it. Trends between faces are barely tested. No measured case had a halogen, a precursor or a large ligand, or was on Mo or a silicide."], "members": [{"member": "CoSi₂(111)", "rev-vdW-DF2": 1.59, "r²SCAN+rVV10": 1.54, "optB88-vdW": 1.67, "RPBE": 1.7}, {"member": "Cu(111)", "rev-vdW-DF2": 1.43, "r²SCAN+rVV10": 1.38, "optB88-vdW": 1.46, "RPBE": 1.43}, {"member": "NiSi(111)", "note": "The top moves an atom of the slab by 1.16 Å, so it doesn't simply lie on the face as that was cut.", "rev-vdW-DF2": 1.63, "r²SCAN+rVV10": 1.63, "optB88-vdW": 1.6, "RPBE": 1.68}], "agreement": {"margin": 0.05, "all methods but RPBE": {"on_each_member's_sign": {"agree": 3, "disagree": 0}, "on_each_pair's_order": {"agree": 2, "disagree": 1}}, "all methods": {"on_each_member's_sign": {"agree": 3, "disagree": 0}, "on_each_pair's_order": {"agree": 2, "disagree": 1}}, "r²SCAN+rVV10 against rev-vdW-DF2": {"on_each_member's_sign": {"agree": 3, "disagree": 0}, "on_each_pair's_order": {"agree": 2, "disagree": 0, "too_close_to_tell": 1}, "mean_difference": -0.0333, "mean_absolute_difference_as_percent_of_the_mean_size": 2.2, "mean_absolute_difference_in_changes_between_members_as_percent_of_their_mean_size": 25.0}, "optB88-vdW against rev-vdW-DF2": {"on_each_member's_sign": {"agree": 3, "disagree": 0}, "on_each_pair's_order": {"agree": 2, "disagree": 0, "too_close_to_tell": 1}, "mean_difference": 0.0267, "mean_absolute_difference_as_percent_of_the_mean_size": 3.0, "mean_absolute_difference_in_changes_between_members_as_percent_of_their_mean_size": 55.0}, "RPBE against rev-vdW-DF2": {"on_each_member's_sign": {"agree": 3, "disagree": 0}, "on_each_pair's_order": {"agree": 2, "disagree": 0, "too_close_to_tell": 1}, "mean_difference": 0.0533, "mean_absolute_difference_as_percent_of_the_mean_size": 3.4, "mean_absolute_difference_in_changes_between_members_as_percent_of_their_mean_size": 55.0}}}]}